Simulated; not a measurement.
{"formula": "In3HfF7", "space_group": "Cm", "property": "Pockels effect", "method": {"name": "r²SCAN perturbation theory for χ⁽²⁾, the Raman tensors, the Born charges and the vibrations at Γ, in a clamped cell at 0 K and at low optical frequency", "program": "The DFT code, with our own scripts for combining those by Veithen, Gonze and Ghosez's formula", "known_error": "In our tests of χ⁽²⁾, from which the electrons' part follows, on 17 crystals with gaps over 1.5 eV in r²SCAN, a main entry was typically 15% from the one measured with infrared light and at worst 3 times it, in NaNO₂, and small entries were far rougher."}, "notes": ["The electrons' response keeps r²SCAN's own gap, which is about 2.8 eV on its k-mesh, though a mesh can miss the band edges. The electrons' part of r doesn't rest on the vibrations, and is given for its own best directions.", "Here x lies along a, and z is normal to a and b.", "The values leave out spin–orbit coupling.", "The remaining notes are on the crystal's structure and ground state.", "The gap of a halide in r²SCAN is typically 25 to 35% too narrow, by our tests."], "caution": "The crystal's structure or ground state is in some doubt; see the notes after the results.", "values": {"largest_r_pm_per_V": null, "largest_n3r_pm_per_V": null, "largest_n3r_over_the_permittivity_along_the_field_pm_per_V": null, "largest_electrons_part_pm_per_V": 3.91, "refractive_indices_for_light_polarised": {"at θ = 57° from z and φ = 0° from x": 1.75, "along b": 1.868, "at θ = 33° from z and φ = 180° from x": 1.93}}, "structure": {"cell": {"a": 8.403, "b": 8.125, "c": 7.126, "beta": 115.85}, "sites": [["In", "2a", 0, 0, 0], ["In", "4b", 0.0186, 0.2328, 0.5339], ["Hf", "2a", 0.5447, 0, 0.1023], ["F", "2a", 0.018, 0, 0.3307], ["F", "2a", 0.4137, 0, 0.2831], ["F", "2a", 0.6963, 0, 0.9519], ["F", "4b", 0.197, 0.3234, 0.3047], ["F", "4b", 0.3905, 0.1781, 0.9299]], "relaxed_in": "r²SCAN", "starting_structure": "a calculated one from the Alexandria database"}, "ground_state": {"method": "r²SCAN", "program": "dft", "energy_above_hull_meV_per_atom": 56, "magnetic_order": "none"}, "notes_on_the_results": {"notes": ["No r is given. A vibration at Γ is imaginary, at 50i cm⁻¹, so in r²SCAN the crystal would distort, unless zero-point motion or heat holds it. The ions' response is given only at a minimum. That vibration's kinetic energy is 96% F. Moving the atoms along the vibration at 50i cm⁻¹ would lower the space group to P1.", "The remaining notes are on the crystal's structure and ground state.", "The crystal's relaxation moved far from the starting structure."]}, "run_times": {"this_property": ["r²SCAN DFPT Raman tensors and χ⁽²⁾ with their ground state (11 atoms, 3×3×3 k-mesh, 100-point k-mesh for the density and further k-points of its own for the field's response): 89 s on 16 vCPUs (AMD EPYC).", "r²SCAN DFPT Γ-point phonons, permittivity and Born charges with their ground state (11 atoms, 45 k-points, further k-points of its own for the field's response): 32 s on 16 vCPUs (AMD EPYC).", "Together these used 32 vCPU-minutes."]}}